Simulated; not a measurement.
{"formula": "AgCd2GaSe4", "space_group": "Cm", "property": "refractive index and optical absorption", "method": {"name": "r²SCAN+rVV10 by independent particles, moved to HSE06's gap, without excitons, local fields, phonons or spin–orbit coupling", "program": "dft"}, "notes": ["The remaining notes are on the crystal's structure and ground state.", "r²SCAN+rVV10 puts Cu's and Ag's filled d levels too high, so such a compound's gap is typically 0.6 to 1.1 eV too narrow, and can close."], "caution": "Some of these results are doubtful; see the notes after them.", "values": {"refractive_index_at_589_nm": null, "onset_of_direct_absorption_at_1_per_μm_eV": null}, "structure": {"cell": {"a": 15.322, "b": 4.169, "c": 7.362, "beta": 115.85}, "sites": [["Ag", "2a", 0, 0, 0], ["Cd", "2a", 0.2301, 0, 0.8917], ["Cd", "2a", 0.7533, 0, 0.4414], ["Ga", "2a", 0.4923, 0, 0.4619], ["Se", "2a", 0.0377, 0, 0.6782], ["Se", "2a", 0.3154, 0, 0.3036], ["Se", "2a", 0.5635, 0, 0.2344], ["Se", "2a", 0.8103, 0, 0.8243]], "relaxed_in": "r²SCAN+rVV10", "starting_structure": "a calculated one from the Materials Project"}, "ground_state": {"method": "r²SCAN+rVV10", "program": "dft", "energy_above_hull_meV_per_atom": 50, "magnetic_order": "none"}, "notes_on_the_results": {"notes": ["The unshifted direct gap is under 0.15 eV. The dipoles grow as one over that gap, and a shift doesn't shrink them, so the absorption near the edge can be far too high. So none of the figures in these notes is given as a value.", "Optical spectrum by independent particles, in the DFT code with r²SCAN+rVV10, without excitons, local fields, phonons or spin–orbit coupling. Every transition is moved up by 0.55 eV, which makes the least direct gap 0.67 eV, as in HSE06. That is also its band gap.", "The transition across r²SCAN+rVV10's least direct gap, at Γ, is allowed: its Kane energy 2|p|²/m is 1.27 eV, as a mean over polarisations.", "Averaged over polarisations, absorption reaches 1 per μm (10⁴ cm⁻¹) at 0.67 eV, which is 0.01 eV above the band gap of 0.67 eV, and 10 per μm at 3.04 eV. At 589 nm (2.10 eV) it is 5.2 per μm.", "Some polarisation reaches 1 per μm at 0.67 eV, and at 1.12 eV all of them do, a spread of 0.45 eV. The first polarisation lies along b and the last at 14° from c, 90° apart.", "Up to 8 eV, the mean ε₂ has peaks of 1.7 at 1.5 eV and 8.1 at 6.2 eV.", "With the ions held, the mean permittivity is 7.46 in the static limit, for a long-wave index of 2.73 and a birefringence of 0.188. At 589 nm the mean refractive index is 2.65 (2.52 along b, 2.70 at 30° from a and 2.74 at 56° from c), with a birefringence of 0.214. That photon's energy lies above the direct gap, so the index there is the real part of a complex one, and can change fast with the wavelength. The mean index rises by 0.1156 from 656 to 486 nm, for an Abbe number of 14.3, which doesn't count, since the crystal absorbs at or near those wavelengths.", "Sunlight (AM1.5G) offers 61.1 mA/cm² above the band gap of 0.67 eV, of which a film 500 nm thick on a mirror, with no reflection at its front, absorbs 58.8. With only the radiative loss of a perfect absorber with that gap, the film's efficiency would be 21.2%.", "The shift exceeds the gap that it corrects, so the strength of the absorption near the edge is uncertain.", "The remaining notes are on the crystal's structure and ground state.", "Another structure of this formula, one from Alexandria in space group I-42m, lies 48 meV per atom below the crystal."], "on_the_method": {"known_error": "Our tests don't cover a spectrum that fails its checks."}}, "run_times": {"this_property": ["HSE06 single point with band energies, 2 runs (8 atoms, 80 k-points): 45 s (bands at 2 k-points) and 51 s (bands at 5 k-points) on 16 vCPUs (AMD EPYC).", "HSE06 single point (8 atoms, 80 k-points): 1.9 min on 16 vCPUs (AMD EPYC).", "r²SCAN+rVV10 single point with independent-particle optics, 2 runs (8 atoms, 160 k-points): 56 s (1 k-point for the optics, 11 empty bands) and 50 min (39 empty bands) on 4 vCPUs (AMD EPYC).", "Together these used 4.4 vCPU-hours."]}}